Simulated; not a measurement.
{"formula": "Bi2Te2O5(TeO3)2", "space_group": "P2_1/c", "property": "spin–orbit splittings at the band edges", "method": {"name": "r²SCAN with spin–orbit coupling", "program": "dft", "known_error": "In our tests on 11 semiconductors with no atom heavier than tellurium, r²SCAN's split-off energies were typically 5% under the measured ones (in Carrier and Wei, arXiv:cond-mat/0403409), while its gaps are usually too narrow, and its spin splittings have had only one test against measurement (Sakano et al., arXiv:1205.3005)."}, "notes": ["The bands, and so the gap, were made self-consistent with spin–orbit coupling, with no atom moved.", "The crystal has an inversion, which with time reversal keeps every level twofold, so no band's spins are split.", "Coordinates of k are in the reciprocal axes of the conventional cell.", "The remaining notes are on the crystal's structure and ground state.", "Without spin–orbit coupling, the gap in r²SCAN of a compound of Pb, Bi or Po can be far wider than the real one, as it is in PbTe and Bi₂Te₃.", "With spin–orbit coupling a gap in r²SCAN is usually too narrow, so it needn't be nearer the real one than the gap without."], "caution": "The crystal's structure or ground state is in some doubt; see the notes after the results.", "values": {"r²SCAN_gap_without_the_coupling_eV": 3.32, "r²SCAN_gap_with_the_coupling_eV": 3.05, "valence_top_at": "near k = (0.5, 0.12, 0)", "conduction_bottom_at": "near k = (0.5, 0.12, 0)", "valence_spin_splitting_meV": 0, "valence_spin_splitting_coefficient_α_eV_Å": 0, "conduction_spin_splitting_meV": 0, "conduction_spin_splitting_coefficient_α_eV_Å": 0}, "structure": {"cell": {"a": 7.019, "b": 8.015, "c": 19.64, "beta": 105.76}, "sites": [["Bi", "4e", 0.143, 0.1183, 0.0778], ["Bi", "4e", 0.347, 0.6106, 0.915], ["Te", "4e", 0.0351, 0.1643, 0.2542], ["Te", "4e", 0.1827, 0.6431, 0.0722], ["Te", "4e", 0.3395, 0.1197, 0.926], ["Te", "4e", 0.4874, 0.0846, 0.7424], ["O", "4e", 0.0571, 0.6762, 0.9702], ["O", "4e", 0.0637, 0.6466, 0.3444], ["O", "4e", 0.0991, 0.0717, 0.958], ["O", "4e", 0.2062, 0.5226, 0.7666], ["O", "4e", 0.2077, 0.154, 0.7493], ["O", "4e", 0.2439, 0.169, 0.3925], ["O", "4e", 0.321, 0.6544, 0.5836], ["O", "4e", 0.3673, 0.519, 0.0373], ["O", "4e", 0.3856, 0.6033, 0.1885], ["O", "4e", 0.4616, 0.1724, 0.0218], ["O", "4e", 0.4765, 0.224, 0.6649]], "relaxed_in": "r²SCAN", "starting_structure": "a measured one from the Crystallography Open Database"}, "ground_state": {"method": "r²SCAN", "program": "dft", "energy_above_hull_meV_per_atom": 0, "magnetic_order": "none"}, "notes_on_the_results": {"notes": ["Without the coupling, neither edge is a threefold level that lies clear of the other bands, so no split-off energy is given.", "The remaining notes are on the crystal's structure and ground state.", "The ground state's band edges weren't searched for again with spin–orbit coupling, so its gap with that may be too wide."]}, "run_times": {"this_property": ["r²SCAN+SOC single point with band energies (68 atoms, 12 k-points, with a search for the band edges over many further k-points): 1.9 min on 16 vCPUs (AMD EPYC)."]}}